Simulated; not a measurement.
{"formula": "BaMgSbF7", "space_group": "P2_1/c", "property": "spin–orbit splittings at the band edges", "method": {"name": "r²SCAN with spin–orbit coupling", "program": "dft", "known_error": "In our tests on 11 semiconductors with no atom heavier than tellurium, r²SCAN's split-off energies were typically 5% under the measured ones (in Carrier and Wei, arXiv:cond-mat/0403409), while its gaps are usually too narrow, and its spin splittings have had only one test against measurement (Sakano et al., arXiv:1205.3005)."}, "notes": ["The bands, and so the gap, were made self-consistent with spin–orbit coupling, with no atom moved.", "The crystal has an inversion, which with time reversal keeps every level twofold, so no band's spins are split.", "Coordinates of k are in the reciprocal axes of the conventional cell.", "The remaining notes are on the crystal's structure and ground state.", "The gap of a halide in r²SCAN is typically 25 to 35% too narrow, by our tests."], "structure": {"cell": {"a": 5.91, "b": 10.563, "c": 9.775, "beta": 95.37}, "sites": [["Ba", "4e", 0.2355, 0.15, 0.0456], ["Mg", "4e", 0.2103, 0.6465, 0.7977], ["Sb", "4e", 0.3075, 0.5784, 0.1475], ["F", "4e", 0.0544, 0.6883, 0.2364], ["F", "4e", 0.0441, 0.1329, 0.594], ["F", "4e", 0.106, 0.5768, 0.621], ["F", "4e", 0.3464, 0.0257, 0.3396], ["F", "4e", 0.3983, 0.6964, 0.97], ["F", "4e", 0.3731, 0.522, 0.3505], ["F", "4e", 0.4651, 0.7404, 0.2243]], "relaxed_in": "r²SCAN", "starting_structure": "a calculated one from the Alexandria database"}, "values": {"r²SCAN_gap_without_the_coupling_eV": 5.25, "r²SCAN_gap_with_the_coupling_eV": 5.19, "valence_top_at": "zone-boundary point k = (0.5, 0, 0)", "conduction_bottom_at": "Γ", "valence_spin_splitting_meV": 0, "valence_spin_splitting_coefficient_α_eV_Å": 0, "conduction_spin_splitting_meV": 0, "conduction_spin_splitting_coefficient_α_eV_Å": 0}, "ground_state": {"method": "r²SCAN", "program": "dft", "energy_above_hull_meV_per_atom": 70, "magnetic_order": "none"}, "notes_on_the_results": {"notes": ["Without the coupling, neither edge is a threefold level that lies clear of the other bands, so no split-off energy is given."]}, "run_times": {"this_property": ["r²SCAN+SOC single point with band energies (40 atoms, 20 k-points, with a search for the band edges over many further k-points): 33 s on 16 vCPUs (AMD EPYC)."]}}